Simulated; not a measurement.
{"formula": "K3CeF8", "space_group": "Pm-3m", "property": "electric field gradients and quadrupole couplings", "method": {"name": "r²SCAN", "program": "dft", "known_error": "In our tests on 74 crystals, none a known magnet or with a U, 83 quadrupole couplings lay typically 10% from the measured ones, but small ones can be far off, and in four salts with nearly degenerate d orbitals Fe's Mössbauer splittings were mostly 1.6 to 3 times too large."}, "notes": ["The gradients are for atoms at rest. Vzz is the tensor's principal value of largest size. A coupling is the size of eQVzz/h, for the isotope's tabulated quadrupole moment Q (Stone, IAEA, INDC(NDS)-0833, 2021).", "Spin–orbit coupling is left out, which can move the gradients at and beside Ce. In our tests it moved some heavy elements' by next to nothing, and Bi's in Bi₂Se₃ by over half.", "The gradients are those of the magnetic state, whose order, uneven filling of the orbitals or slight distortion can give a site a gradient or an asymmetry that the structure's symmetry forbids. Where it makes a site's atoms differ, the largest is given. An NQR line leaves out the hyperfine field of that order, which would split it.", "The remaining notes are on the crystal's structure and ground state.", "r²SCAN leaves the 4f electron of trivalent Ce at the Fermi level, which can make an insulator a metal. A partly filled 4f shell has several states in r²SCAN, and a calculation can end in one that is up to 0.1 eV per atom above the lowest.", "Without a U, r²SCAN can turn an insulating oxide or halide with moments into a metal.", "r²SCAN can give a metal moments that are too large, or that the real one lacks, and can choose the wrong order."], "caution": "Some of these results are doubtful; see the notes after them.", "values": {"sites": {"K": {"Vzz_1e21_V_per_m2": 2.09, "asymmetry": 0.0, "Vzz_axis": "along ⟨100⟩", "isotope": "39K", "quadrupole_coupling_size_MHz": 3.04, "highest_NQR_line_MHz": 1.52}, "Ce": {"Vzz_1e21_V_per_m2": 0.0}, "F": {"Vzz_1e21_V_per_m2": 0.83, "asymmetry": 0.0}}}, "structure": {"cell": {"a": 5.944}, "sites": [["K", "3c", 0, 0.5, 0.5], ["Ce", "1a", 0, 0, 0], ["F", "8g", 0.2205, 0.2205, 0.2205]], "relaxed_in": "r²SCAN", "starting_structure": "a calculated one from the Alexandria database"}, "ground_state": {"method": "r²SCAN", "program": "dft", "energy_above_hull_meV_per_atom": 58, "magnetic_order": "ferromagnetic", "kind_of_order_is_decided_in_this_method": false}, "notes_on_the_results": {"notes": ["Among the atoms of K, Vzz lies along 3 different directions.", "At F, a coarser mesh of k-points may change the gradient by up to a quarter, or by 0.04 × 10²¹ V/m² where it is small.", "The remaining notes are on the crystal's structure and ground state.", "The ground state's Fermi level lies about 0.1 eV below a gap of about 3.0 eV, with 1 hole between them for every 12 atoms."]}, "run_times": {"this_property": ["r²SCAN single point with electric field gradients (12 atoms, 11×11×11 k-mesh, spin-polarised): 21 s on 16 vCPUs (Intel Xeon).", "r²SCAN single point with electric field gradients (12 atoms, 500 k-points, spin-polarised): 61 s on 4 vCPUs (Intel Xeon).", "Together these used 9.7 vCPU-minutes."]}}